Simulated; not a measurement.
{"formula": "CaLu2O4", "space_group": "Pnma", "property": "doping limits", "method": {"name": "r²SCAN supercells of the charged native defects, at one k-point, corrected for their size, and set against HSE06's band edges", "program": "VASP 6.6.1, with our DFT code for the band edges and the permittivity, and pydefect 0.10.1 for the correction", "known_error": "Where two crystals' limits differed by 0.75 eV or more, the one with the lower value had reached the higher measured carrier density in 26 of 26 p-type pairs, mostly against three oxides, and 36 of 47 n-type ones, and in wide gaps the limits can be too hopeful by 0.7 eV or more."}, "notes": ["The limits are from vacancies of Ca, Lu and O; interstitial Ca, Lu and O; the antisites O on Ca, O on Lu, Ca on O, Lu on O, Lu on Ca and Ca on Lu. Of the sites of O, only three were calculated. Net charges are in brackets, with any spin. With its electrons paired, each is taken at its usual charges, or, if it has none, at growing charges of both signs, up to one that is too great for it, and beyond 4 only as far as its ions' full charges lead. Unpaired electrons are tried where one of those states has a level for them. A listed state needn't be the defect's stable one anywhere in the gap, and at a high charge may include carriers that the host traps beside it. The supercell has 84 atoms, and its images lie 9.7 Å apart. There, at one mean-value k-point, away from Γ, VASP relaxed 104 defect structures with PBEsol, and then, with r²SCAN, each defect's best at each charge that it held. A relaxation stops, often at its first step in the second functional, once it is predicted to gain under 4 meV more in the first or 8 meV in the second, and that gain is counted. One that runs out of steps may have up to 50 meV left. The size correction (after Kumagai and Oba) uses a static permittivity of 18 to 48 by axis.", "A limit is the Fermi level at which the first of these native defects costs nothing, and says nothing of whether a dopant dissolves or is shallow.", "The remaining notes are on the crystal's structure and ground state.", "The gap in r²SCAN is typically 20 to 30% too narrow, by our tests."], "caution": "Some of these results are doubtful; see the notes after them.", "values": {"host_band_gap_eV": 5.35, "p_type_limit_above_valence_band_eV": 1.13, "n_type_limit_below_conduction_band_eV": 0.63, "growth_for_these_limits": "the best for each doping"}, "structure": {"cell": {"a": 9.692, "b": 3.285, "c": 11.549}, "sites": [["Ca", "4c", 0.2454, 0.25, 0.1489], ["Lu", "4c", 0.0769, 0.25, 0.8895], ["Lu", "4c", 0.0786, 0.25, 0.3876], ["O", "4c", 0.0781, 0.25, 0.5801], ["O", "4c", 0.2866, 0.25, 0.8185], ["O", "4c", 0.3685, 0.25, 0.5214], ["O", "4c", 0.491, 0.25, 0.2858]], "relaxed_in": "r²SCAN", "starting_structure": "a measured one from the Crystallography Open Database"}, "ground_state": {"method": "r²SCAN", "program": "our DFT code", "energy_above_hull_meV_per_atom": 32, "magnetic_order": "none"}, "notes_on_the_results": {"notes": ["Aligned by the mean electrostatic potential, HSE06's valence-band top lies 0.94 eV below r²SCAN's, and its conduction-band bottom 0.35 eV above r²SCAN's, whose gap is 4.05 eV with the supercell's settings. The chemical potentials are bounded by the crystal's competing phases, calculated in our DFT code with r²SCAN at 0 K, and by O₂ at 1000 K and 1 bar, with free energies from CODATA and the NIST-JANAF tables. Any lower form of its own formula is ignored. These energies put the crystal 32 meV per atom above its competing phases of other formulas, so it is taken as level with them, which narrows the chemical potentials' range or fixes them.", "p-type limit: 1.13 eV, counted from the valence-band top into the gap. With the Fermi level there, Lu on Ca (+) costs nothing. This is with chemical potentials, counted from the elements at 0 K, of −5.34 eV for Ca, −8.00 eV for Lu and −1.10 eV for O, in equilibrium with O₂ gas at 1000 K and 1 bar, solid CaO from the Materials Project and solid Lu₂O₃ from the Materials Project.", "In that growth, with the Fermi level at the valence-band top, the formation energies, in the order in which the donors would pin it, are −1.13 eV for Lu on Ca (+), −1.11 eV for the O vacancy (2+), 1.66 eV for Ca on O (4+), 2.28 eV for Lu on O (5+), 2.22 eV for interstitial Lu (3+), 4.98 eV for Lu on O (4+, spin 1/2), 2.50 eV for interstitial Ca (2+), 4.89 eV for Ca on O (3+, spin 1/2), 1.92 eV for the O vacancy (+, spin 1/2), 7.74 eV for Lu on O (3+), 6.78 eV for interstitial Lu (2+, spin 1/2), 8.39 eV for Ca on O (2+), 5.10 eV for O on Lu (+), 11.78 eV for Lu on O (2+, spin 1/2), 12.72 eV for Ca on O (+, spin 1/2) and 16.51 eV for Lu on O (+, spin 1). Lu on Ca (+) has 8 O at 2.35 to 2.90 Å, where Ca had 8 O at 2.47 to 2.86 Å.", "n-type limit: 0.63 eV, counted from the conduction-band bottom into the gap. With the Fermi level there, Ca on Lu (−) costs nothing. This is with chemical potentials, counted from the elements at 0 K, of 0.00 eV for Ca, 0.00 eV for Lu and −6.43 eV for O, in equilibrium with elemental Lu, solid CaO from the Materials Project and solid Lu₂O₃ from the Materials Project.", "In that growth, with the Fermi level at the conduction-band bottom, the formation energies, in the order in which the acceptors would pin it, are −0.63 eV for Ca on Lu (−), −0.51 eV for the Ca vacancy (2−), −0.13 eV for the Lu vacancy (3−), 0.45 eV for O on Lu (5−), 1.21 eV for O on Ca (4−), 0.82 eV for interstitial O (2−), 3.50 eV for O on Lu (4−, spin 1/2), 3.72 eV for O on Ca (3−, spin 1/2), 5.85 eV for Ca on O (3−, spin 1/2), 6.21 eV for Lu on O (3−, spin 2), 7.11 eV for O on Lu (3−), 4.94 eV for the Lu vacancy (2−, spin 1/2), 5.95 eV for Ca on O (2−), 6.43 eV for Lu on O (2−, spin 3/2), 6.76 eV for O on Ca (2−), 3.97 eV for interstitial O (−, spin 1/2), 10.98 eV for O on Lu (2−, spin 1/2), 6.27 eV for Ca on O (−, spin 1/2), 6.69 eV for Lu on O (−) and 16.15 eV for O on Lu (−, spin 1). Ca on Lu (−) has 6 O at 2.25 to 2.39 Å, where Lu had 6 O at 2.17 to 2.27 Å.", "HSE06 often falls short in a gap this wide. DD-RSH-CAM, a hybrid whose exact exchange follows the crystal's screening in r²SCAN, puts the band edges 6.9 eV apart, by our DFT code and without spin–orbit coupling. In oxides that is often 0.5 eV or more too wide. With its edges in place of HSE06's, the same defects would give a p-type limit of 2.11 eV and an n-type limit of 1.15 eV. In our tests on four oxides and nitrides, published n-type limits lay within about 0.2 eV of DD-RSH-CAM's, and three p-type ones between the two hybrids'.", "O on Ca (2+), O on Ca (+), O on Lu (3+) and O on Lu (2+) are left out, since each doesn't hold that charge here, and takes electrons from the valence band or from distant atoms. Ca on O (4−) is left out, since it doesn't hold that charge here, and gives electrons to the conduction band or to distant atoms. Whether a defect holds a charge was tested only in PBEsol or r²SCAN, so a state that is left out might be held with the Fermi level between r²SCAN's band edge and HSE06's. A hole or an electron in a wide orbital that is made of a band's own states is taken to move with that band's edge from r²SCAN to HSE06. The formation energies above include that change, which is 0.94 eV for the Lu vacancy (2−, spin 1/2) and 0.94 eV for O on Lu (−, spin 1)."]}, "run_times": {"this_property": ["Our DFT code, r²SCAN single point (28 atoms, 24 k-points): 21 s on 4 vCPUs (Intel Xeon 6975P-C).", "Our DFT code, HSE06 single point (28 atoms, 12 k-points): 70 s on 16 vCPUs (Intel Xeon).", "Our DFT code, r²SCAN single point with band energies (28 atoms, 81 k-points, bands at 4 k-points): 30 s on 4 vCPUs (Intel Xeon 6975P-C).", "Our DFT code, r²SCAN DFPT Γ-point phonons, permittivity and Born charges with their ground state (28 atoms, 24 k-points, further k-points of its own for the field's response): 1.8 min on 16 vCPUs (AMD EPYC).", "pydefect, finite-size charge corrections, 145 runs: 2 to 4 s each on 4 vCPUs, summing to 6.0 min.", "Our DFT code, r²SCAN DFPT permittivity and Born charges with their ground state (28 atoms, 24 k-points, further k-points of its own for the field's response): 27 s on 16 vCPUs (AMD EPYC).", "Our DFT code, RPA@r²SCAN dielectric matrix at one q-point with its ground state (28 atoms, 3 k-points, 1,534 empty bands, 150 eV screening cutoff): 67 s on 16 vCPUs (Intel Xeon).", "Our DFT code, DD-RSH-CAM single point (28 atoms, 12 k-points): 2.0 min on 16 vCPUs (AMD EPYC).", "Its runs, timed or not, include those on the perfect crystal, and any on an element, but not those behind its hull of competing phases."]}}